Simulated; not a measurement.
{"formula": "Eu8In3", "space_group": "P-1", "property": "Bader charges", "method": {"name": "r²SCAN, with Bader's analysis of the density", "program": "our DFT code", "known_error": "In our tests on over 100 crystals, our DFT code's and VASP's mean charges of an element differed by 0.01 e in the median, and by about 0.3 e at most, in perchlorates, where our DFT code's match a calculation with all the electrons."}, "notes": ["Sites are numbered by element in the order of the structure's list, and are given only where an element's atoms differ by 0.05 e or more.", "A Bader charge is not an oxidation state: in a salt it's usually smaller, and in an alloy it also counts how the atoms share the space.", "Our own script averages the atoms' charges, and gives any maximum of the density on a bond between two like atoms of a non-metal or metalloid to those atoms.", "Electrons between the atoms, as in an electride, count as an atom's unless the density has a maximum there.", "The remaining notes are on the crystal's structure and ground state.", "r²SCAN puts Eu's filled 4f levels too high, which narrows the gap of a compound of divalent Eu or closes it, and its volume can be 5% too small.", "r²SCAN can choose the wrong magnetic order in a metal."], "caution": "The crystal's structure or ground state is in some doubt; see the notes after the results.", "structure": {"cell": {"a": 9.758, "b": 9.796, "c": 9.919, "alpha": 98.97, "beta": 100.77, "gamma": 119.85}, "sites": [["Eu", "2i", 0.0417, 0.708, 0.1517], ["Eu", "2i", 0.0277, 0.6994, 0.7964], ["Eu", "2i", 0.1681, 0.1211, 0.3885], ["Eu", "2i", 0.1998, 0.4978, 0.6136], ["Eu", "2i", 0.2677, 0.1579, 0.7976], ["Eu", "2i", 0.3839, 0.3953, 0.1458], ["Eu", "2i", 0.4242, 0.7688, 0.3932], ["Eu", "2i", 0.4673, 0.0618, 0.1717], ["In", "1a", 0, 0, 0], ["In", "1h", 0.5, 0.5, 0.5], ["In", "2i", 0.1783, 0.8403, 0.5327], ["In", "2i", 0.3243, 0.6576, 1.0012]], "relaxed_in": "r²SCAN", "starting_structure": "a calculated one from the Materials Project"}, "values": {"mean_charges_e": {"Eu": 0.89, "In": -2.37}, "charges_of_unlike_sites_e": {"Eu1": 0.88, "Eu2": 0.84, "Eu3": 0.91, "Eu4": 0.94, "Eu5": 0.81, "Eu6": 0.93, "Eu7": 0.93, "Eu8": 0.86, "In1": -2.32, "In2": -2.51, "In3": -2.36, "In4": -2.34}, "mean_basin_volumes_Å3": {"Eu": 28.3, "In": 53.4}}, "ground_state": {"method": "r²SCAN", "program": "our DFT code", "energy_above_hull_meV_per_atom": 0, "magnetic_order": "ferromagnetic", "kind_of_order_is_decided_in_this_method": false}, "notes_on_the_results": {"notes": ["The remaining notes are on the crystal's structure and ground state.", "The magnetic order is undecided, since the lowest states are too close to rank with confidence."]}, "run_times": {"this_property": ["Our DFT code, r²SCAN single point with Bader charges (22 atoms, 150 k-points, spin-polarised): 18 min on 16 vCPUs (AMD EPYC)."]}}